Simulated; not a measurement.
{"formula": "ScCrS3", "space_group": "R-3", "property": "infrared spectrum", "method": {"name": "r²SCAN, from the harmonic vibrations at Γ and the Born charges, with those charges from Berry phases, and with the electronic permittivity in HSE06", "program": "dft", "known_error": "In our tests of r²SCAN on 200 measured infrared and Raman lines of 41 crystals, half of the frequencies were within 1.6% and nine in ten within 7%, soft ones worst, but no intensity was compared with a measurement; none of those tests was on a magnet."}, "notes": ["In our tests HSE06's electronic permittivity was 5% below the measured one in MnO, and 7 to 25% below PBEsol+U's in four oxides.", "By symmetry, the optical modes are 5Ag + 5Eg, seen in Raman spectra alone; and 4Au + 4Eu, seen in infrared spectra alone.", "Only a few kinds of bond are examined in naming a mode's motion, so it may also stretch others.", "The lines are at their harmonic, transverse frequencies. Stability away from Γ wasn't calculated. Intensities are areas, averaged over directions and for a mole of the formula as it's written. A relative one has the largest as 100, and is null where symmetry forbids the line. Brackets give the direction of the field that is absorbed. Only the main shares of the kinetic energy are given.", "The remaining notes are on the crystal's structure and ground state.", "r²SCAN can choose the wrong magnetic order, or give one to a crystal that really has none."], "caution": "The crystal's structure or ground state is in some doubt; see the notes after the results.", "values": {"infrared_active_lines": 8, "strongest_line_cm-1": 302, "its_intensity_km_per_mol": 1111, "total_intensity_km_per_mol": 3552, "highest_polar_longitudinal_frequency_cm-1": 405, "lines": [{"frequency_cm-1": 142, "symmetry": "Ag", "relative_intensity": null, "raman_active": true, "kinetic_energy": "Sc 62%, S 34%"}, {"frequency_cm-1": 159, "symmetry": "Eg", "relative_intensity": null, "raman_active": true, "kinetic_energy": "S 83%"}, {"frequency_cm-1": 173, "symmetry": "Eu (⊥ c)", "relative_intensity": 22, "raman_active": false, "kinetic_energy": "Sc 43%, S 41%, Cr 16%"}, {"frequency_cm-1": 181, "symmetry": "Ag", "relative_intensity": null, "raman_active": true, "kinetic_energy": "Cr 58%, S 32%"}, {"frequency_cm-1": 185, "symmetry": "Eg", "relative_intensity": null, "raman_active": true, "kinetic_energy": "Sc 37%, S 32%, Cr 31%"}, {"frequency_cm-1": 197, "symmetry": "Au (∥ c)", "relative_intensity": 7, "raman_active": false, "kinetic_energy": "S 83%"}, {"frequency_cm-1": 230, "symmetry": "Eu (⊥ c)", "relative_intensity": 14, "raman_active": false, "kinetic_energy": "S 59%, Sc 21%, Cr 20%", "motion": "stretches Sc–S"}, {"frequency_cm-1": 240, "symmetry": "Ag", "relative_intensity": null, "raman_active": true, "kinetic_energy": "S 58%, Cr 24%, Sc 18%", "motion": "stretches Sc–S and Cr–S"}, {"frequency_cm-1": 267, "symmetry": "Eg", "relative_intensity": null, "raman_active": true, "kinetic_energy": "S 49%, Sc 30%, Cr 21%"}, {"frequency_cm-1": 276, "symmetry": "Au (∥ c)", "relative_intensity": 68, "raman_active": false, "kinetic_energy": "Sc 53%, S 42%", "motion": "stretches Sc–S"}, {"frequency_cm-1": 280, "symmetry": "Eg", "relative_intensity": null, "raman_active": true, "kinetic_energy": "S 51%, Cr 37%", "motion": "stretches Cr–S"}, {"frequency_cm-1": 302, "symmetry": "Au (∥ c)", "relative_intensity": 34, "raman_active": false, "kinetic_energy": "Cr 62%, S 36%", "motion": "stretches Cr–S"}, {"frequency_cm-1": 302, "symmetry": "Eu (⊥ c)", "relative_intensity": 100, "raman_active": false, "kinetic_energy": "S 68%, Cr 29%", "motion": "stretches Cr–S"}, {"frequency_cm-1": 313, "symmetry": "Ag", "relative_intensity": null, "raman_active": true, "kinetic_energy": "S 77%", "motion": "stretches Cr–S and Sc–S"}, {"frequency_cm-1": 314, "symmetry": "Eu (⊥ c)", "relative_intensity": 71, "raman_active": false, "kinetic_energy": "S 83%", "motion": "stretches Sc–S and Cr–S"}, {"frequency_cm-1": 333, "symmetry": "Eg", "relative_intensity": null, "raman_active": true, "kinetic_energy": "S 85%", "motion": "stretches Sc–S and Cr–S"}, {"frequency_cm-1": 334, "symmetry": "Au (∥ c)", "relative_intensity": 3, "raman_active": false, "kinetic_energy": "S 89%", "motion": "stretches Cr–S and Sc–S"}, {"frequency_cm-1": 356, "symmetry": "Ag", "relative_intensity": null, "raman_active": true, "kinetic_energy": "S 100%", "motion": "stretches Sc–S and Cr–S"}]}, "structure": {"cell": {"a": 6.248, "c": 16.925}, "sites": [["Sc", "6c", 0, 0, 0.1516], ["Cr", "6c", 0, 0, 0.3406], ["S", "18f", 0.0159, 0.3644, 0.921]], "relaxed_in": "r²SCAN", "starting_structure": "a calculated one from the Alexandria database"}, "ground_state": {"method": "r²SCAN", "program": "dft", "energy_above_hull_meV_per_atom": 61, "magnetic_order": "ferromagnetic", "kind_of_order_is_decided_in_this_method": false}, "notes_on_the_results": {"notes": ["The Born charges, as means over directions and each element's atoms, are 4.46 for Sc, 2.74 for Cr and −2.40 for S. A line's dipole needn't follow from the mean Born charges, since their principal values run from −3.38 to −1.15 for S.", "The remaining notes are on the crystal's structure and ground state.", "The magnetic order is undecided, since the lowest states are too close to rank with confidence.", "The gap depends on the order: in r²SCAN and on the same k-points, another state, with opposed spins and no net moment, has a gap that is 0.22 eV wider.", "Without a U, the gap in r²SCAN of a compound with moments on an open d shell can be several times too narrow."]}, "run_times": {"this_property": ["r²SCAN finite-difference Γ-point phonons with their ground state (10 atoms, 5×5×5 k-mesh, spin-polarised): 79 s on 16 vCPUs (AMD EPYC).", "r²SCAN single point with Berry-phase polarisation, 11 runs (10 atoms, 6×6×6 k-mesh, spin-polarised): 5 to 29 s each on 16 vCPUs, summing to 3.4 min.", "HSE06 single point (10 atoms, 50 k-points, spin-polarised): 18 s on 16 vCPUs (AMD EPYC).", "HSE06 DFPT permittivity and Born charges with their ground state (10 atoms, 50 k-points, further k-points of its own for the field's response, spin-polarised): 4.5 min on 32 vCPUs (Intel Xeon).", "Together these used 3.7 vCPU-hours."]}}